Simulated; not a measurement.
{"step": "CH3CH2C* → CH3CHC* + H*", "face": "CoSi(100)", "about": "Part of a network of reactions for the thermal atomic layer deposition of CoSi on itself. The slab was cut from the crystal at rev-vdW-DF2's lattice (a = 4.419 Å), and is 7.5 Å thick, with its lowest 50% of atoms held and Co and Si outermost. In rev-vdW-DF2 it had the lowest surface energy, by only 1 to 3%, of 29 endings of 6 low-index faces that aren't polar, each in its smallest cell, at chemical potentials midway between those of the film's equilibria with its two neighbouring solids. In rev-vdW-DF2's tests of this slab with Cl, CO and an adatom, a finer k-mesh than the energies' moved an energy of adsorption by up to 0.008 eV (0.5%), a wider cell (where the site was the same) by 0.005 eV (0.3%), and more held layers by 0.01 eV (0.7%), where the percentages are of those energies' mean size. The clean slab has no moment in rev-vdW-DF2, but r²SCAN+rVV10 has a magnetic state that is 20 meV an atom lower, which isn't used.", "method": "Plane-wave PAW DFT in our DFT code. rev-vdW-DF2 made the structures and vibrations, from starts that learned potentials proposed, and r²SCAN+rVV10, optB88-vdW and RPBE are single points on those structures. optB88-vdW is close kin to rev-vdW-DF2, so their agreement shows little, and RPBE has no dispersion, so it binds large fragments too weakly. A star marks what is adsorbed. Each fragment is alone in its cell on a clean face, where a film that grows is crowded and rough. Energies are electronic, with no zero-point energy unless they say so. The slab is Co48Si48, with its lowest 48 atoms held, in a cell of 1.17 nm² by 25 Å, with a dipole correction. Its k-mesh is 2×2 shifted for structures and 3×3 for energies, which are extrapolated from a Gaussian smearing of 0.2 eV. Each energy had a search for lower electronic states. rev-vdW-DF2's also tested for a magnet, and the other methods have spin only where it found one. Wavenumbers are with the slab held still, so by the reduced mass the stretch of a bond to one of its atoms is too low, by up to about half where that atom is much the lighter. Reactants and products are each at their lowest found, and apart, from runs that aren't among those timed here. Atoms count as bonded within 1.22 times the sum of their covalent radii plus 0.1 Å, and hollows of different stacking aren't told apart.", "search": "The learned potential PET-MAD began 18 scans and 40 guesses with the bonds half made, and refined the lowest, which it also tried at 24 other places. Another learned potential climbed from 32 copies of the lowest tops. DFT tried 4 of the lowest paths, and a lower one may exist. Moves between sites and conformers are taken to be faster than the step. One calculator jumped between all these structures, which is the likely cause of any warning on its trajectory's energy.", "known_errors": ["Against 15 barriers of small molecules on Ru, Rh, Ir and NiAl, derived from measurements (three are those of functionals that match molecular beams, one of them RPBE), the mean absolute error was 0.41 eV (46% of the mean size) in rev-vdW-DF2, 0.50 (55%) in r²SCAN+rVV10, 0.35 (39%) in optB88-vdW and 0.16 (18%) in RPBE. On average rev-vdW-DF2 put the 7 from the gas 0.56 eV (77%) too low, the 5 splittings on the surface 0.29 eV (31%) too low and the 3 recombinations 0.28 eV (22%) too high. In rev-vdW-DF2, 29 differences between them of over 0.2 eV (0.87 on average) were 58% off, and 86% had the right sign. So rev-vdW-DF2 missed our pass mark (0.2 eV and 25%, with differences under 50% off and 85% right in sign). RPBE met it. Trends between faces are barely tested. No measured case had a halogen, a precursor or a large ligand, or was on Mo or a silicide.", "A random 162 steps were searched again on PET-MAD alone, about three times as hard and from another seed. In rev-vdW-DF2 its top was over 0.1 eV lower (about 14% of a typical barrier) in 24, and that much higher in 11. Only 10 of the lower ones were converged saddles that lead to the products, and those were at most 0.5 eV lower.", "As a test of the program alone, VASP made r²SCAN+rVV10 single points on the same structures for 1099 steps of smaller fragments without spin. Its barriers differed from our DFT code's by a mean 0.004 eV (0.6% of their mean size), and by at most 0.03."], "outcome": "The top is a saddle that was converged on DFT's forces, with a negative curvature along its mode. DFT relaxations from its two sides gave the structures before and after it. Those could stop at 0.05 eV/Å, so either may be a shelf and no true minimum.", "top_above_the_reactants_eV": {"rev-vdW-DF2": 0.73, "r²SCAN+rVV10": 0.77, "optB88-vdW": 0.78, "RPBE": 0.73, "range": "0.05 eV, 7% of their mean size (0.05 eV without RPBE)"}, "reaction_energy_eV": {"rev-vdW-DF2": 0.36, "r²SCAN+rVV10": 0.46, "optB88-vdW": 0.38, "RPBE": 0.26, "range": "0.20 eV, 55% of their mean size (0.10 eV without RPBE)", "signs": "agree"}, "rates": {"about": "By transition-state theory, at kT/h over the highest in free energy of the top and the two sides, with no tunnelling, diffusion or count of equivalent paths. Where two fragments meet, a constant is per site, and is to be multiplied by both coverages. The adsorbate's atoms vibrate harmonically on a rigid slab, with imaginary modes and those under 50 cm⁻¹ raised to that, which understates the entropy of what is loosely bound.", "°C": [200, 300, 400], "forward": {"rev-vdW-DF2_zero_point_change_to_the_top_eV": -0.12, "rev-vdW-DF2_prefactor_over_the_top_at_300_°C_per_s": "9.4e+12", "log10_rate_constant_per_s": {"rev-vdW-DF2": [6.4, 7.6, 8.4], "r²SCAN+rVV10": [6.0, 7.3, 8.2], "optB88-vdW": [5.9, 7.2, 8.1], "RPBE": [6.4, 7.6, 8.5], "range": [0.5, 0.4, 0.4], "range_without_RPBE": [0.5, 0.4, 0.3]}}, "backward": {"rev-vdW-DF2_zero_point_change_to_the_top_eV": 0.01, "rev-vdW-DF2_prefactor_over_the_top_at_300_°C_per_s": "5.0e+12", "log10_rate_constant_per_s": {"rev-vdW-DF2": [8.6, 9.4, 9.9], "r²SCAN+rVV10": [9.4, 10.0, 10.4], "optB88-vdW": [8.4, 9.2, 9.7], "RPBE": [7.6, 8.5, 9.2], "range": [1.8, 1.5, 1.2], "range_without_RPBE": [1.0, 0.8, 0.7]}}}, "in_rev-vdW-DF2": {"apart": {"CH3CH2C*": "C to 2 Co and 2 Si", "CH3CHC*": "C to 2 Co and 1 Si; C to 1 Co", "H*": "H to 1 Co and 1 Si"}, "along_the_path": {"before": {"eV_against_the_top_on_the_structures_mesh": -0.64, "parting_C2–H3_Å": 1.11, "bonded": "C to 2 Co and 2 Si"}, "top": {"eV_against_the_top_on_the_structures_mesh": 0.0, "parting_C2–H3_Å": 1.67, "bonded": "C to 1 Co and 2 Si; C to 1 Co; H to 1 Co"}, "after": {"eV_against_the_top_on_the_structures_mesh": -0.17, "parting_C2–H3_Å": 2.5, "bonded": "C to 1 Co and 2 Si; C to 1 Co; H to 1 Co"}}, "at_the_top": {"bonds_to_the_slab_Å": {"C1–Si(s)": [1.83, 1.91], "C1–Co(s)": [2.02], "C2–Co(s)": [2.15], "H3–Co(s)": [1.51]}, "own_bonds_Å": {"C1–C2": 1.44, "C2–H4": 1.1, "C2–C5": 1.51, "C5–H6": 1.1, "C5–H7": 1.1, "C5–H8": 1.1}, "bader_charge_e": -1.51, "bader_charges_e": {"C1": -1.51, "C2": -0.02, "H3": -0.08, "H4": 0.03, "C5": 0.04, "H6": 0.01, "H7": 0.02, "H8": 0.01}, "work_function_eV": {"clean": 4.79, "with_it": 4.39}, "d_band_centre_of_the_bonded_atoms_when_clean_eV": -1.05, "largest_move_of_a_slab_atom_Å": 0.33, "wavenumbers_cm-1": "626i 102 135 227 294 331 434 506 567 672 913 959 1045 1082 1200 1334 1359 1427 1436 1928 2932 2979 2996 3018", "structure_Å": "C1 0.00 0.00 0.64; C2 0.78 -0.14 1.85; H3 2.33 0.40 1.52; H4 1.00 -1.16 2.17; C5 0.60 0.82 3.00; H6 0.53 1.87 2.65; H7 -0.34 0.58 3.53; H8 1.43 0.75 3.72; Si(s) 0.20 -1.28 -0.77; Si(s) -0.41 1.68 0.03; Co(s) 1.91 0.26 0.07"}}, "run_times": ["a search for a fragment's poses with the learned potential PET-MAD (104 atoms): 715 s on 16 vCPUs (AMD EPYC).", "a search for a step's saddles with the learned potential PET-MAD (104 atoms): 854 s on 16 vCPUs (AMD EPYC).", "rev-vdW-DF2 search for a saddle and its ends in our DFT code, with the learned potential PET-MAD choosing the steps, 2 runs (104 atoms): 566 to 1,433 s each on 16 vCPUs (AMD EPYC, Intel Xeon).", "rev-vdW-DF2 relaxation of a slab in our DFT code (96 atoms): 26 s on 16 vCPUs (AMD EPYC).", "rev-vdW-DF2 single point on a slab in our DFT code, with a search for lower electronic states, 3 runs (96 to 104 atoms): 18 to 701 s each on 16 vCPUs (AMD EPYC).", "r²SCAN+rVV10 single point on a slab in our DFT code, with a search for lower electronic states, 2 runs (96 to 104 atoms): 173 to 208 s each on 16 vCPUs (AMD EPYC).", "optB88-vdW single point on a slab in our DFT code, with a search for lower electronic states, 2 runs (96 to 104 atoms): 42 to 83 s each on 16 vCPUs (AMD EPYC).", "RPBE single point on a slab in our DFT code, with a search for lower electronic states, 2 runs (96 to 104 atoms): 36 to 141 s each on 16 vCPUs (AMD EPYC, Intel Xeon).", "searches for saddles and their ends with a learned potential, and not DFT (104 atoms): 14 s on one shared H100.", "rev-vdW-DF2 force constants of an adsorbate by finite differences in our DFT code, 2 runs (104 atoms): 476 to 523 s each on 16 vCPUs (AMD EPYC)."]}